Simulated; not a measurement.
{"material": "amorphous SiO₂/largely crystalline HfO₂ with an oxide layer of 50% Nd and 50% W", "family": "dipole layers between amorphous silica and largely crystalline hafnia", "design": {"dopant": "W", "codopant": "Nd", "share": 50}, "added_cations_1e14_per_cm2": {"Nd": 3.63, "W": 3.63}, "method": "Learned potentials made this structure. NEP89 quenched the two films, and PET-MAD relaxed them, and then, with every mass set to 25 u, melted the middle of the stack at 5000 K, held it at 3200 K for 4.5 ps, cooled it to 1400 K in 9 ps and then to 100 K, and relaxed it. r²SCAN in our DFT code at 500 eV (PAW, Γ point, dipole correction) then relaxed it for up to 12 steps, towards 0.12 eV/Å. Atoms tagged 0 stayed where the potentials put them, and those tagged 2 moved as one body. The undoped stacks' and crystalline oxides' values were calculated beforehand in our DFT code, with the same PAW files. A threshold shift is the vacuum step of a blank, which is the same stack with a layer of HfO₂, less this stack's. The learned potential is poor for open 4f shells, so it melted La in place of Nd, and only the DFT relaxation tells the two apart. There Nd is trivalent, with its 4f electrons held in the core, so their levels are left out of the gap.", "check_against_measurements": "This method missed its check: for six elements, differences between mean shifts were 0.32 V off, where 0.25 was allowed and predicting no change gives 0.44. That supports a large change's direction, and not its size. The other quantities are unchecked. No measured shift was compared for Nd. No measured shift was compared for W.", "limits": "There is no silicon channel, gate metal or fixed charge, and the layer was put at the interface by hand. The potentials have no explicit long-range electrostatics. PET-MAD's energies favour large dipoles more than r²SCAN's do, so it probably exaggerates differences between layers. The slab's free faces can set its gap. The melt's height is fixed by an assumed volume for each oxide, which the added thickness mostly repeats.", "note": "This is one small glass. Its step scatters from glass to glass by 0.6 to 1.2 V, depending on the layer, so only the mean of many is a prediction. A state's shares are as our DFT code divides it among the atoms, and another division would give other shares.", "caution": "Some of these results are doubtful; see the notes after them.", "zero_of_the_shifts": "The blank only adds HfO₂ to HfO₂, which should shift nothing, yet its vacuum step lies 0.26 ± 0.05 V from that of the stack with no layer, for an unknown cause. So the zero of these shifts is unsure by about that much, and those from the blank were mostly more negative than the measured ones.", "threshold_shift_of_all_cells_V": {"mean": -0.322, "standard_error": 0.081, "cells": 128, "mean_from_the_stack_with_no_layer": -0.058}, "r2SCAN": {"vacuum_step_hafnia_less_silica_eV": -2.171, "slab_gap_eV": 3.118, "highest_filled_state_shares": {"O": 0.95, "Si": 0.03, "Hf": 0.0, "Nd": 0.01, "W": 0.01}, "lowest_empty_state_shares": {"O": 0.39, "Si": 0.01, "Hf": 0.04, "Nd": 0.01, "W": 0.55}, "threshold_shift_V": 0.832, "largest_force_left_eV_per_angstrom": 0.12, "dopants": {"Nd": {"effective_coordination_number": 5.3, "oxygen_bond_angstrom": 2.363, "share_of_its_oxygens_on_Si": 0.43, "share_of_its_oxygens_on_Hf": 0.38}, "W": {"effective_coordination_number": 4.51, "oxygen_bond_angstrom": 1.829, "share_of_its_oxygens_on_Si": 0.12, "share_of_its_oxygens_on_Hf": 0.35}}, "Si_O_Si_bridges": 43, "oxygens_on_one_Si": 10, "O_O_bonds": 0}, "structure_from_the_learned_potentials": {"cell_angstrom": [10.5, 10.5, 31.0], "elements": "O Si O O O O Si O O O Si O O O Si O O Si O Si O Si O O O Si O Si Si O Si Si O O O O Si O O O O O Si O O O O O Si Si Si Si O O O O O O O O Si O O Si Si Si O O Si O Si O Hf O O O Hf Hf Hf O O O Hf Hf O O O Hf Hf O O Hf O O O O Hf O O Hf Hf Hf O O O O O O Hf O Hf O O O O O Hf O Hf Hf O Hf O Hf O O O O O O Hf O Hf O O O O O Hf Hf O O O O Nd Nd O O W W O Nd O O W O O Nd O O O O O O O W O O O O", "tags": "10101111011001011011101010001011110111000010000100101010010000010110110022222221112212211212111112211222112221112121212121212121221122121211121111111111111111111111111111", "positions_angstrom": [[7.773, 8.476, 12.888], [9.276, 6.598, 9.182], [1.18, 10.283, 10.499], [2.996, 5.014, 5.465], [6.849, 1.653, 11.647], [4.05, 5.589, 12.603], [3.095, 2.717, 15.277], [0.203, 0.222, 12.925], [1.563, 6.036, 7.196], [8.567, 6.17, 10.562], [0.079, 0.622, 11.361], [9.256, 2.443, 7.749], [2.486, 1.594, 9.189], [8.92, 5.99, 13.065], [8.118, 1.306, 7.638], [9.07, 0.363, 10.823], [6.098, 4.217, 12.34], [5.619, 5.34, 8.736], [3.421, 0.761, 11.53], [2.708, 0.323, 10.182], [2.311, 1.29, 15.384], [3.418, 9.474, 7.719], [7.927, 3.462, 16.498], [8.483, 7.932, 8.664], [6.174, 6.916, 11.646], [4.455, 5.193, 6.168], [5.246, 6.572, 5.805], [1.819, 4.564, 6.532], [6.407, 8.506, 12.014], [4.248, 5.209, 7.826], [0.604, 9.521, 13.939], [0.933, 3.594, 10.645], [8.033, 5.875, 17.887], [2.741, 3.496, 13.899], [0.328, 7.123, 9.128], [5.044, 8.833, 12.809], [8.829, 7.501, 13.659], [2.375, 3.988, 11.333], [0.644, 3.569, 9.036], [4.739, 2.2, 7.882], [10.146, 8.079, 6.754], [4.772, 8.794, 7.143], [9.13, 5.172, 11.722], [6.522, 4.073, 8.217], [7.016, 1.912, 6.604], [3.622, 9.763, 9.322], [6.17, 6.789, 8.264], [6.696, 9.661, 10.849], [5.922, 2.996, 7.126], [5.887, 7.631, 6.89], [7.478, 0.585, 10.557], [8.675, 8.676, 7.238], [2.217, 9.215, 13.849], [8.685, 10.321, 7.287], [0.431, 2.195, 11.254], [0.257, 4.085, 6.429], [2.465, 3.141, 7.054], [1.819, 5.888, 13.484], [2.119, 8.528, 7.572], [7.323, 1.287, 9.053], [10.026, 3.853, 7.883], [3.101, 0.407, 6.986], [5.366, 3.873, 5.866], [5.409, 5.51, 11.713], [0.922, 7.451, 7.635], [7.158, 3.021, 12.476], [8.502, 3.681, 11.876], [9.201, 5.213, 8.283], [2.617, 4.699, 12.79], [5.084, 5.145, 10.202], [3.167, 1.871, 7.734], [7.318, 8.254, 6.4], [9.684, 2.476, 24.006], [8.329, 9.48, 25.466], [3.078, 5.975, 25.476], [8.328, 5.975, 25.467], [9.696, 5.974, 23.999], [7.027, 4.223, 25.105], [9.696, 9.477, 23.997], [9.479, 6.022, 21.9], [4.093, 0.884, 19.76], [4.201, 2.499, 21.974], [1.782, 7.725, 25.106], [7.033, 7.726, 25.097], [4.306, 6.028, 21.846], [8.27, 0.74, 23.516], [5.879, 2.478, 25.534], [1.404, 0.185, 16.921], [7.826, 7.706, 21.3], [3.02, 4.218, 23.525], [4.115, 4.149, 19.496], [1.774, 0.728, 25.113], [7.021, 2.525, 21.511], [9.206, 0.671, 19.861], [6.356, 7.852, 19.832], [0.216, 9.897, 15.476], [5.164, 9.492, 19.974], [0.626, 2.476, 25.535], [5.549, 4.223, 23.721], [2.968, 0.978, 21.4], [0.216, 6.208, 20.336], [4.444, 5.976, 24.003], [0.3, 4.223, 23.723], [5.888, 5.981, 25.526], [7.602, 3.869, 19.306], [9.63, 2.461, 21.754], [3.032, 7.728, 23.521], [5.548, 0.73, 23.721], [4.432, 2.477, 24.012], [1.89, 5.686, 21.264], [2.956, 7.55, 21.423], [3.636, 8.077, 19.57], [5.889, 9.474, 25.527], [0.39, 9.413, 18.181], [5.559, 7.727, 23.709], [10.004, 4.338, 19.859], [7.027, 0.728, 25.104], [5.534, 10.146, 18.103], [4.443, 9.477, 24.005], [10.375, 9.48, 20.125], [3.07, 2.479, 25.494], [0.209, 2.194, 19.886], [8.271, 4.217, 23.517], [3.343, 4.243, 21.379], [0.637, 5.979, 25.53], [1.739, 7.394, 16.182], [3.078, 9.479, 25.477], [2.021, 2.817, 20.691], [0.3, 0.73, 23.722], [3.019, 0.739, 23.526], [3.677, 2.551, 18.401], [1.442, 6.729, 18.694], [1.775, 4.223, 25.112], [8.32, 2.478, 25.485], [3.912, 9.498, 21.751], [0.311, 7.726, 23.712], [9.25, 7.678, 19.817], [8.284, 7.728, 23.512], [8.009, 0.856, 21.484], [8.2, 4.114, 21.278], [9.232, 9.426, 21.874], [0.636, 9.473, 25.528], [1.772, 1.624, 18.303], [5.67, 4.598, 15.572], [4.049, 0.254, 13.525], [3.392, 7.272, 14.349], [9.808, 2.517, 18.108], [7.765, 8.896, 17.144], [6.389, 9.81, 16.568], [6.261, 2.995, 15.748], [2.936, 9.456, 17.288], [6.014, 5.715, 18.939], [7.124, 2.681, 14.054], [0.118, 4.856, 11.251], [2.669, 7.654, 17.701], [1.104, 8.096, 20.998], [3.057, 3.458, 16.694], [9.677, 7.444, 16.939], [10.286, 5.059, 17.177], [5.462, 2.573, 17.409], [4.642, 2.186, 14.934], [4.111, 6.762, 17.237], [5.224, 9.016, 15.475], [1.159, 0.423, 20.749], [6.883, 0.857, 15.879], [8.938, 4.145, 17.878], [6.704, 9.834, 21.248], [7.081, 5.81, 21.156], [8.432, 7.31, 15.171], [10.296, 8.189, 13.507]]}, "structure_after_r2SCAN": {"cell_angstrom": [10.5, 10.5, 31.0], "elements": "O Si O O O O Si O O O Si O O O Si O O Si O Si O Si O O O Si O Si Si O Si Si O O O O Si O O O O O Si O O O O O Si Si Si Si O O O O O O O O Si O O Si Si Si O O Si O Si O Hf O O O Hf Hf Hf O O O Hf Hf O O O Hf Hf O O Hf O O O O Hf O O Hf Hf Hf O O O O O O Hf O Hf O O O O O Hf O Hf Hf O Hf O Hf O O O O O O Hf O Hf O O O O O Hf Hf O O O O Nd Nd O O W W O Nd O O W O O Nd O O O O O O O W O O O O", "tags": "10101111011001011011101010001011110111000010000100101010010000010110110022222221112212211212111112211222112221112121212121212121221122121211121111111111111111111111111111", "positions_angstrom": [[7.871, 8.574, 12.963], [9.276, 6.598, 9.182], [1.272, 10.39, 10.673], [2.996, 5.014, 5.465], [7.002, 1.964, 11.656], [4.239, 5.742, 12.582], [3.227, 3.072, 15.244], [0.22, 0.53, 13.033], [1.563, 6.036, 7.196], [8.604, 6.178, 10.588], [0.179, 0.831, 11.436], [9.256, 2.443, 7.749], [2.486, 1.594, 9.189], [9.207, 6.225, 13.076], [8.118, 1.306, 7.638], [9.174, 0.619, 10.852], [6.475, 4.606, 12.264], [5.619, 5.34, 8.736], [3.625, 0.839, 11.49], [2.793, 0.369, 10.221], [2.439, 1.642, 15.352], [3.418, 9.474, 7.719], [7.95, 4.297, 16.466], [8.483, 7.932, 8.664], [6.184, 7.228, 11.521], [4.455, 5.193, 6.168], [5.246, 6.572, 5.805], [1.819, 4.564, 6.532], [6.498, 8.724, 12.116], [4.248, 5.209, 7.826], [0.738, 9.815, 13.968], [1.062, 3.736, 10.607], [8.158, 6.624, 18.025], [2.865, 3.764, 13.823], [0.328, 7.123, 9.128], [5.154, 9.027, 12.977], [9.048, 7.712, 13.704], [2.538, 4.156, 11.223], [0.644, 3.569, 9.036], [4.739, 2.2, 7.882], [10.146, 8.079, 6.754], [4.772, 8.794, 7.143], [9.336, 5.326, 11.774], [6.522, 4.073, 8.217], [7.016, 1.912, 6.604], [3.622, 9.763, 9.322], [6.17, 6.789, 8.264], [6.788, 9.921, 11.019], [5.922, 2.996, 7.126], [5.887, 7.631, 6.89], [7.572, 0.804, 10.618], [8.675, 8.676, 7.238], [2.356, 9.578, 13.796], [8.685, 10.321, 7.287], [0.628, 2.371, 11.322], [0.257, 4.085, 6.429], [2.465, 3.141, 7.054], [1.938, 6.142, 13.226], [2.119, 8.528, 7.572], [7.323, 1.287, 9.053], [10.026, 3.853, 7.883], [3.101, 0.407, 6.986], [5.366, 3.873, 5.866], [5.575, 5.758, 11.659], [0.922, 7.451, 7.635], [7.367, 3.297, 12.518], [8.826, 3.812, 12.086], [9.201, 5.213, 8.283], [2.772, 4.909, 12.657], [5.136, 5.242, 10.223], [3.167, 1.871, 7.734], [7.318, 8.254, 6.4], [9.817, 3.208, 24.047], [8.462, 10.212, 25.507], [3.211, 6.708, 25.517], [8.462, 6.708, 25.509], [9.83, 6.707, 24.04], [7.16, 4.955, 25.146], [9.83, 10.209, 24.038], [9.66, 6.77, 21.938], [4.204, 1.575, 19.758], [4.303, 3.222, 22.012], [1.915, 8.458, 25.147], [7.167, 8.458, 25.138], [4.448, 6.725, 21.876], [8.403, 1.472, 23.557], [6.012, 3.21, 25.575], [1.508, 0.69, 16.949], [8.008, 8.414, 21.357], [3.154, 4.95, 23.566], [4.272, 4.865, 19.499], [1.907, 1.46, 25.154], [7.172, 3.255, 21.575], [9.346, 1.398, 19.903], [6.543, 8.565, 19.941], [0.433, 10.104, 15.547], [5.314, 10.171, 20.048], [0.759, 3.208, 25.576], [5.682, 4.956, 23.762], [3.112, 1.683, 21.417], [0.358, 6.913, 20.345], [4.577, 6.708, 24.044], [0.434, 4.956, 23.764], [6.022, 6.713, 25.567], [7.728, 4.576, 19.363], [9.784, 3.183, 21.805], [3.166, 8.46, 23.563], [5.681, 1.462, 23.762], [4.565, 3.21, 24.054], [2.029, 6.396, 21.275], [3.091, 8.256, 21.468], [3.845, 8.716, 19.666], [6.023, 10.207, 25.568], [0.359, 10.124, 18.207], [5.692, 8.46, 23.75], [10.156, 5.045, 19.926], [7.16, 1.461, 25.146], [5.756, 10.79, 18.204], [4.577, 10.21, 24.046], [10.522, 10.2, 20.175], [3.203, 3.211, 25.535], [0.339, 2.903, 19.851], [8.404, 4.949, 23.558], [3.476, 4.957, 21.373], [0.77, 6.712, 25.571], [2.305, 7.715, 16.115], [3.211, 10.211, 25.518], [2.22, 3.521, 20.553], [0.433, 1.462, 23.763], [3.152, 1.472, 23.568], [3.741, 3.232, 18.437], [1.618, 7.435, 18.666], [1.909, 4.955, 25.153], [8.454, 3.21, 25.526], [4.04, 10.23, 21.803], [0.444, 8.459, 23.754], [9.408, 8.388, 19.847], [8.417, 8.46, 23.553], [8.15, 1.584, 21.524], [8.375, 4.815, 21.32], [9.374, 10.146, 21.912], [0.769, 10.206, 25.57], [1.828, 2.207, 18.277], [5.639, 5.068, 15.312], [4.157, 0.569, 13.575], [3.422, 7.566, 14.033], [9.85, 3.267, 18.136], [7.921, 9.468, 17.01], [6.609, 10.563, 16.646], [6.339, 3.56, 15.74], [3.029, 9.964, 17.393], [6.161, 6.417, 19.153], [7.192, 3.03, 14.1], [0.285, 5.04, 11.172], [2.992, 8.147, 17.7], [1.257, 8.805, 21.003], [3.113, 3.894, 16.616], [9.807, 8.11, 17.04], [10.39, 5.774, 17.24], [5.516, 3.254, 17.412], [4.781, 2.52, 14.992], [4.545, 7.318, 17.549], [5.42, 9.972, 15.469], [1.29, 1.153, 20.806], [7.272, 1.627, 16.179], [8.983, 4.888, 17.871], [6.822, 10.592, 21.328], [7.254, 6.516, 21.272], [8.754, 7.554, 15.239], [10.474, 8.479, 13.479]]}, "notes_on_the_results": {"known_limit": "Where our DFT code holds a lanthanide's 4f shell in the core, it uses pslibrary's PAW files with an added f projector. That projector was set by agreement with VASP, so a repeat in VASP isn't wholly independent. "}, "run_times": ["melt and quench of 2 cells with the learned potential PET-MAD, 64 runs (170 atoms): 2,180 to 5,684 s each on 4 vCPUs (AMD EPYC, Intel Xeon).", "r²SCAN relaxation in our DFT code, 128 runs (170 atoms): 143 to 1,262 s each on 16 vCPUs (AMD EPYC, Intel Xeon).", "HSE06 single point in our DFT code, 4 runs (170 atoms): 430 to 771 s each on 16 vCPUs (AMD EPYC, Intel Xeon)."]}